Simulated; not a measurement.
{"series": "CH2CHCHO* → CH2CHCO* + H*, on the clean faces of conductors", "what_changes": "the face", "about": "These values are gathered from the members' own records, and the series may have further members that aren't given here. A pair of members is compared in the methods that have both. The methods disagree on it if two put it in opposite orders, each by more than any stated margin, and it's otherwise too close to tell if one is within that margin. Signs are counted likewise. A percentage is null where the mean size is within the margin. Agreement between methods doesn't show that they're right.", "quantities": [{"quantity": "the reaction's energy, in eV", "methods_and_checks": ["Plane-wave PAW DFT. rev-vdW-DF2 made the structures and vibrations, from starts that learned potentials proposed, and r²SCAN+rVV10, optB88-vdW and RPBE are single points on those structures. optB88-vdW is close kin to rev-vdW-DF2, so their agreement shows little, and RPBE has no dispersion, so it binds large fragments too weakly. A star marks what is adsorbed. Each fragment is alone in its cell on a clean face, where a film that grows is crowded and rough. Energies are electronic, with no zero-point energy unless they say so. Against 9 binding energies of H, O and small molecules on Ru, Rh and Ir, derived from measurements, the mean absolute error was 0.33 eV (29% of the mean size) in rev-vdW-DF2, 0.49 (43%) in r²SCAN+rVV10, 0.33 (29%) in optB88-vdW and 0.29 (25%) in RPBE. In rev-vdW-DF2, all of them were too strong. RPBE's error is mostly that of NH₃ and two alkanes, which it binds too weakly or not at all. In rev-vdW-DF2, 7 differences between them of over 0.2 eV (0.61 on average) were 25% off, and 100% had the right sign. So rev-vdW-DF2 missed our pass mark (0.2 eV and 25%, with differences under 50% off and 85% right in sign). Trends between faces are barely tested. No measured case had a halogen, a precursor or a large ligand, or was on Mo or a compound."], "members": [{"member": "Ni(111)", "rev-vdW-DF2": -0.03, "r²SCAN+rVV10": 0.08, "optB88-vdW": 0.08, "RPBE": 0.06}, {"member": "Rh(111)", "rev-vdW-DF2": -0.25, "r²SCAN+rVV10": -0.28, "optB88-vdW": -0.17, "RPBE": -0.26}, {"member": "Ru(0001)", "rev-vdW-DF2": -0.35, "r²SCAN+rVV10": -0.42, "optB88-vdW": -0.25, "RPBE": -0.29}], "agreement": {"margin": 0.05, "all methods but RPBE": {"on_each_member's_sign": {"agree": 2, "disagree": 0, "too_close_to_tell": 1}, "on_each_pair's_order": {"agree": 3, "disagree": 0}}, "all methods": {"on_each_member's_sign": {"agree": 2, "disagree": 0, "too_close_to_tell": 1}, "on_each_pair's_order": {"agree": 2, "disagree": 0, "too_close_to_tell": 1}}, "r²SCAN+rVV10 against rev-vdW-DF2": {"on_each_member's_sign": {"agree": 2, "disagree": 0, "too_close_to_tell": 1}, "on_each_pair's_order": {"agree": 3, "disagree": 0}, "mean_difference": 0.00333, "mean_absolute_difference_as_percent_of_the_mean_size": 33.3, "mean_absolute_difference_in_changes_between_members_as_percent_of_their_mean_size": 56.3}, "optB88-vdW against rev-vdW-DF2": {"on_each_member's_sign": {"agree": 2, "disagree": 0, "too_close_to_tell": 1}, "on_each_pair's_order": {"agree": 3, "disagree": 0}, "mean_difference": 0.0967, "mean_absolute_difference_as_percent_of_the_mean_size": 46.0, "mean_absolute_difference_in_changes_between_members_as_percent_of_their_mean_size": 9.4}, "RPBE against rev-vdW-DF2": {"on_each_member's_sign": {"agree": 2, "disagree": 0, "too_close_to_tell": 1}, "on_each_pair's_order": {"agree": 2, "disagree": 0, "too_close_to_tell": 1}, "mean_difference": 0.0467, "mean_absolute_difference_as_percent_of_the_mean_size": 25.4, "mean_absolute_difference_in_changes_between_members_as_percent_of_their_mean_size": 31.3}}}, {"quantity": "the barrier, as the rise from the reactants to the highest of them, the top and the products, in eV", "methods_and_checks": ["Plane-wave PAW DFT. rev-vdW-DF2 made the structures and vibrations, from starts that learned potentials proposed, and r²SCAN+rVV10, optB88-vdW and RPBE are single points on those structures. optB88-vdW is close kin to rev-vdW-DF2, so their agreement shows little, and RPBE has no dispersion, so it binds large fragments too weakly. A star marks what is adsorbed. Each fragment is alone in its cell on a clean face, where a film that grows is crowded and rough. Energies are electronic, with no zero-point energy unless they say so. Against 15 barriers of small molecules on Ru, Rh, Ir and NiAl, derived from measurements (three are those of functionals that match molecular beams, one of them RPBE), the mean absolute error was 0.41 eV (46% of the mean size) in rev-vdW-DF2, 0.50 (55%) in r²SCAN+rVV10, 0.35 (39%) in optB88-vdW and 0.16 (18%) in RPBE. On average rev-vdW-DF2 put the 7 from the gas 0.56 eV (77%) too low, the 5 splittings on the surface 0.29 eV (31%) too low and the 3 recombinations 0.28 eV (22%) too high. In rev-vdW-DF2, 29 differences between them of over 0.2 eV (0.87 on average) were 58% off, and 86% had the right sign. So rev-vdW-DF2 missed our pass mark (0.2 eV and 25%, with differences under 50% off and 85% right in sign). RPBE met it. Trends between faces are barely tested. No measured case had a halogen, a precursor or a large ligand, or was on Mo or a silicide."], "members": [{"member": "Ni(111)", "rev-vdW-DF2": 0.51, "r²SCAN+rVV10": 0.54, "optB88-vdW": 0.64, "RPBE": 0.6}, {"member": "Rh(111)", "rev-vdW-DF2": 0.3, "r²SCAN+rVV10": 0.3, "optB88-vdW": 0.38, "RPBE": 0.3}, {"member": "Ru(0001)", "rev-vdW-DF2": 0.2, "r²SCAN+rVV10": 0.15, "optB88-vdW": 0.3, "RPBE": 0.25}], "agreement": {"margin": 0.05, "all methods but RPBE": {"on_each_member's_sign": {"agree": 3, "disagree": 0}, "on_each_pair's_order": {"agree": 3, "disagree": 0}}, "all methods": {"on_each_member's_sign": {"agree": 3, "disagree": 0}, "on_each_pair's_order": {"agree": 2, "disagree": 0, "too_close_to_tell": 1}}, "r²SCAN+rVV10 against rev-vdW-DF2": {"on_each_member's_sign": {"agree": 3, "disagree": 0}, "on_each_pair's_order": {"agree": 3, "disagree": 0}, "mean_difference": -0.00667, "mean_absolute_difference_as_percent_of_the_mean_size": 7.9, "mean_absolute_difference_in_changes_between_members_as_percent_of_their_mean_size": 25.8}, "optB88-vdW against rev-vdW-DF2": {"on_each_member's_sign": {"agree": 3, "disagree": 0}, "on_each_pair's_order": {"agree": 3, "disagree": 0}, "mean_difference": 0.103, "mean_absolute_difference_as_percent_of_the_mean_size": 30.7, "mean_absolute_difference_in_changes_between_members_as_percent_of_their_mean_size": 16.1}, "RPBE against rev-vdW-DF2": {"on_each_member's_sign": {"agree": 3, "disagree": 0}, "on_each_pair's_order": {"agree": 2, "disagree": 0, "too_close_to_tell": 1}, "mean_difference": 0.0467, "mean_absolute_difference_as_percent_of_the_mean_size": 13.9, "mean_absolute_difference_in_changes_between_members_as_percent_of_their_mean_size": 29.0}}}]}